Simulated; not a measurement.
{"formula": "C6H9N3S3", "space_group": "P6_3/m", "property": "lattice thermal conductivity", "of": {"temperature_K": 600}, "method": {"name": "the phonons' Boltzmann equation with three-phonon, four-phonon and isotope scattering, and wave-like tunnelling between branches, on forces from r²SCAN+rVV10", "program": "The DFT code, phono3py 4.13 and FourPhonon 1.3, with our own scripts for the force constants", "known_error": "In our tests near 300 K, some in PBEsol, crystals that were too anharmonic for this method or had imaginary modes came out at 0.3 to 4 times the measured value."}, "notes": ["An element's sites are numbered in the order in which the structure lists them.", "Wavevectors q are in the reciprocal axes of the conventional cell.", "The remaining notes are on the crystal's structure and ground state.", "In a crystal of molecules, the gap in r²SCAN+rVV10 was typically 35 to 45% narrower than by G₀W₀ in our tests."], "caution": "Some of these results are doubtful; see the notes after them.", "values": {"conductivity_W_per_m_K": null}, "structure": {"cell": {"a": 8.728, "c": 6.669}, "sites": [["C", "6h", 0.0462, 0.1659, 0.25], ["C", "6h", 0.4786, 0.0817, 0.25], ["H", "6h", 0.464, 0.4188, 0.25], ["H", "12i", 0.1577, 0.6682, 0.6159], ["N", "6h", 0.1767, 0.1263, 0.25], ["S", "6h", 0.1217, 0.392, 0.25]], "relaxed_in": "r²SCAN+rVV10", "starting_structure": "a measured one from the Crystallography Open Database"}, "ground_state": {"method": "r²SCAN+rVV10", "program": "dft", "energy_above_hull_meV_per_atom": 180, "magnetic_order": "none"}, "notes_on_the_results": {"notes": ["The conductivity isn't settled, since the calculation gives its phonons a mean width of 39.4% of their frequencies, counting none as over 100%, which is too wide for the method, whose limit is 8%. That width may be the method's error, since the crystal has stiff bonds, with phonons up to 3134 cm⁻¹, and where such bonds swing, as in a molecular ion, this method can overstate four-phonon scattering. Without four-phonon scattering, whose calculated rates are unsure once they are so high, the mean width would be 4.8%. The fitted force constants give no imaginary phonon.", "Much of the heat would pass by tunnelling between modes, which this method overestimates in a crystal of weakly bound layers, chains or molecules. The solution itself came to 3.85 W/(m K), as a mean over directions. That and the figures below may be far off, and count as no values. In our tests, crystals that were too anharmonic mostly came out at 0.4 to 0.9 times their measured conductivities, but CuI at 4 times. The force constants were fitted to the forces in 34 randomly displaced supercells, with Born charges found by perturbation theory with r²SCAN.", "By direction, the solution came to 3.42 W/(m K) in the plane of a and b, and 4.70 along c. The lowest isn't settled, since much of it is tunnelling between modes, which this method overestimates across weakly bound layers or chains.", "The heat capacity is 2.55 MJ/(m³ K). In displacements as large as classical thermal motion's, the cubic forces are 19% of the harmonic ones. The strongest bonds set that figure, which says little of a loosely held atom. Over all the modes, most of which carry little heat, the phonons' widths are on average 39.4% of their frequencies, and would be 4.8% without four-phonon scattering. Four-phonon collisions make 44% of the scattering of those that carry the heat.", "Half of the heat is carried by phonons below 44 cm⁻¹, and nine tenths below 83, in a spectrum that reaches 3134 and whose widest gap runs from 1512 to 3029. Half is carried by free paths of over 3.5 nm, in modes that hold 0.79% of the heat capacity. Half is carried by phonons that are faster than 2.8 km/s, and half by those that live longer than 1.3 ps. These medians follow whichever modes still carry the heat, so more scattering can raise them.", "By frequency, 19% of the heat is carried below 30 cm⁻¹, and from there, in steps of 10 cm⁻¹, the shares are 11, 33, 8, 9, 7, 5 and 2%, with 5% above 100. By branch, counted from the lowest at each wavevector, the first 6 carry 16, 23, 16, 14, 8 and 7%, and the other 120 together 16%.", "These are the 8 modes with the largest shares of the heat on this mesh of 125 wavevectors, each with its number of equivalent wavevectors, its frequency, speed and lifetime, and their joint share: branch 2 at q = (1/5, 0, 0), ×6, 28 cm⁻¹, 3.1 km/s, 3.6 ps, 8.9%; branch 1 at q = (1/5, 0, 1/5), ×12, 29 cm⁻¹, 2.9 km/s, 1.9 ps, 8.5%; branch 4 at q = (1/5, 0, 1/5), ×12, 44 cm⁻¹, 3.4 km/s, 1.3 ps, 7.9%; branch 3 at q = (1/5, 0, 2/5), ×12, 43 cm⁻¹, 3.5 km/s, 1.3 ps, 6.4%; branch 3 at q = (1/5, 0, 0), ×6, 42 cm⁻¹, 3.8 km/s, 1.6 ps, 6.0%; branch 2 at q = (1/5, 0, 1/5), ×12, 37 cm⁻¹, 2.8 km/s, 1.4 ps, 5.5%; branch 2 at q = (1/5, 1/5, 1/5), ×12, 48 cm⁻¹, 2.7 km/s, 1.6 ps, 4.4%; branch 6 at q = (1/5, 1/5, 1/5), ×12, 65 cm⁻¹, 2.4 km/s, 1.1 ps, 2.7%. The modes nearest Γ also stand for the longer waves that the mesh misses, so their shares, and those of the lowest frequencies, depend on the mesh. The four-phonon rates are sampled at random, so the lifetime and share of a mode that is scattered mostly that way can be far off.", "It would be 10% higher without four-phonon scattering, the same with one isotope of each element, and the same by relaxation times, which treat every collision as resisting the flow. Tunnelling between modes gives 93% of it, or 3.6 W/(m K), which is left out of the shares of the heat above. In grains of 100 nm, whose walls scatter every phonon, it is 3.83 W/(m K), or 99% as much. That includes 3.6 W/(m K) of tunnelling, which was calculated again with the walls' scattering added to the modes' widths. Of the heat in those grains, tunnelling aside, half is carried below 44 cm⁻¹ and nine tenths below 83, and the lowest three branches carry 55%. Tunnelling isn't calculated again for the mean values without four-phonon scattering and with one isotope of each element, but is held at 3.6 W/(m K).", "By the fitted force constants, the lowest optical mode at Γ is 37 cm⁻¹, moving the atoms mostly perpendicular to c, with 45% of its kinetic energy on S, 32% on C (17% on C1 and 15% on C2) and 20% on N; and the lowest mode of the waves that double the cell, at A, is 22 cm⁻¹, moving the atoms mostly perpendicular to c, with 44% of its kinetic energy on S, 32% on C (16% on C1 and 16% on C2) and 19% on N. Under 40 cm⁻¹ the fit can be off by tens of cm⁻¹, and can hide a weak instability. A mode can be low because its atoms are heavy, so these shares needn't show which atom is held most loosely.", "At 600 K its phonons are strongly damped. Heat then also shifts their frequencies, which is left out, and can change the value by a third or more. The widths and the four-phonon share may be too high, and the conductivity too low, since the crystal has stiff bonds, with phonons up to 3134 cm⁻¹, and where such bonds swing, as in a molecular ion, this method can overstate four-phonon scattering. Hydrogen's zero-point motion is large, and its effect on the force constants is left out. In our test, r²SCAN gave LiH 1.5 times its measured conductivity, and NaH 3 times a pressed pellet's.", "In its harmonic spectrum, by frozen waves, a mode at Γ or on the zone's boundary is too soft, beside the calculation's noise, to be sure of its frequency or that it's real.", "The remaining notes are on the crystal's structure and ground state.", "Its volume ends 8% smaller than in the measured structure from which it began. The calculation leaves out thermal and zero-point expansion."]}, "run_times": {"this_property": ["Drawing of randomly displaced supercells: 4 s on 4 vCPUs (AMD EPYC).", "r²SCAN+rVV10 single point, 38 runs: from 6 s (168 atoms, 2 k-points) to 53 s (210 atoms, 4 k-points) on 16 vCPUs, summing to 11 min.", "r²SCAN DFPT permittivity and Born charges with their ground state (42 atoms, 36 k-points, further k-points of its own for the field's response): 25 s on 16 vCPUs (Intel Xeon).", "phono3py and FourPhonon, phonon Boltzmann transport with three-phonon scattering and randomly sampled four-phonon processes, after a fit of force constants to given forces (42 atoms, 125 three-phonon q-points): 4.4 min on 16 vCPUs (AMD EPYC).", "Together these used 4.2 vCPU-hours."]}}